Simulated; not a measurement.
{"formula": "La12RhIr6", "space_group": "R-3", "property": "Mössbauer parameters", "of": {"nucleus": "193Ir"}, "method": {"name": "r²SCAN", "program": "dft", "known_error": "These runs use's own PAW data, which differ from the ground state's."}, "notes": ["Spin–orbit coupling is left out, which can move the gradients at and beside Ir. In our tests it moved some heavy elements' by next to nothing, and Bi's in Bi₂Se₃ by over half."], "structure": {"cell": {"a": 12.851, "c": 12.182}, "sites": [["La", "18f", 0.0223, 0.2141, 0.3927], ["La", "18f", 0.0347, 0.2066, 0.884], ["Rh", "3a", 0, 0, 0], ["Ir", "18f", 0.0456, 0.2642, 0.651]], "relaxed_in": "r²SCAN", "starting_structure": "a calculated one from the Alexandria database"}, "values": {"sites": {"Ir": {"isomer_shift_mm_per_s": 3.18, "quadrupole_splitting_mm_per_s": -3.77, "Vzz_1e21_V_per_m2": -23.4, "asymmetry": 0.52, "Vzz_axis": "at 88° to its shortest bond (to La)"}}}, "ground_state": {"method": "r²SCAN", "program": "dft", "energy_above_hull_meV_per_atom": 7, "magnetic_order": "none"}, "notes_on_the_results": {"notes": ["The parameters are for atoms at rest. Velocities are for the γ ray of 73 keV. The splitting has the sign of eQVzz, for the ground level's tabulated quadrupole moment Q of +751 mb (Stone, IAEA, INDC(NDS)-0833, 2021).", "By Löwdin's projections in the DFT code, Ir's d orbitals hold 8.12 electrons, and dxy + dx²−y² − (dxz + dyz)/2 − dz² is −0.03, with z along the axis of Vzz. These counts move charge from anions to cations, so they compare only between sites with like neighbours, and to about 0.03 electron. A positive imbalance makes Vzz more positive, but uneven p orbitals, which aren't counted, often outweigh it.", "The isomer shift is against Ir metal, from the density at the nucleus by a straight line that is fitted to the measured shifts of 7 sites. So few sites make the known error itself unsure, and five of them are complex ions, which we calculated in salts of our own choice."]}, "run_times": {"this_property": ["r²SCAN single point with electric field gradients (19 atoms, 325 k-points): 1.8 min on 16 vCPUs (Intel Xeon).", "r²SCAN single point with electric field gradients on a coarser k-mesh as a check (19 atoms, 160 k-points): 3.9 min on 4 vCPUs (Intel Xeon).", "r²SCAN single point (19 atoms, 160 k-points): 34 s on 16 vCPUs (AMD EPYC).", "Together these used 54 vCPU-minutes."]}}